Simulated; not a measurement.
{"formula": "Nb4GaB", "space_group": "P4/mcc", "property": "orbital make-up of the electronic states", "method": {"name": "r²SCAN, with Löwdin's projections of the states", "program": "our DFT code", "known_error": "In our tests on 61 crystals, our DFT code and VASP agreed within 0.05 eV on a centre and 1 point on a share nine times in ten, but another choice of orbitals often changes a share by 10 to 60% of itself, and typically moves a centre by 0.1 eV, or by 0.3 for an early metal's d and 0.7 for a metal's p."}, "notes": ["Our DFT code projects the states on free atoms' orbitals, made orthogonal by Löwdin's method, and our own script averages over energy, so counts and shares are approximate.", "A shell's centre is the mean energy of the middle 80% of its filled states, over all its element's atoms, and its marks are the means around their 10% and 90% points. Its count includes its share of the bonds, so a formally empty shell has one too.", "Energies are from the Fermi level, and states are counted down to −17 eV. A shell may have gaps between its marks, so its centre is a mean and needn't be a level. Weight in a distant band can pull a mark far out, and the centre too.", "Densities of states are of both spins, and are converged to about 5%, except beside narrow peaks and in dips. Those at the Fermi level are averaged over about 0.1 eV, so beside a steep edge they take in its tail.", "The rest of the states lies in shells that aren't named, such as most elements' outer s, or in no orbital, as between the atoms. Most metals' empty p shells aren't projected on, so their neighbours' counts and shares take in part of that weight."], "values": {"filled_shells": {"Nb 4d": {"electrons_per_atom": 4.1, "centre_eV": -2.08, "lower_mark_eV": -4.9, "upper_mark_eV": -0.6}, "Ga 4s": {"electrons_per_atom": 1.0, "centre_eV": -7.06, "lower_mark_eV": -9.2, "upper_mark_eV": -2.6}, "Ga 4p": {"electrons_per_atom": 2.3, "centre_eV": -2.92, "lower_mark_eV": -6.7, "upper_mark_eV": -1.0}, "B 2p": {"electrons_per_atom": 2.4, "centre_eV": -3.07, "lower_mark_eV": -5.4, "upper_mark_eV": -1.2}}, "states_at_the_fermi_level_per_eV_per_atom": 0.63, "mean_states_per_eV_per_atom_in_ranges_from_the_fermi_level": {"−1.5 to 0 eV": 0.81, "−0.3 to 0 eV": 0.59, "0 to 0.3 eV": 0.54, "0 to 1.5 eV": 0.52}, "shares_at_the_fermi_level_percent": {"Nb 4d": 83, "Ga 4p": 4, "B 2p": 3, "the rest": 9}, "states_at_the_fermi_level_per_eV_per_atom_of_its_element": {"Nb 4d": 0.79, "Ga 4s": 0.01, "Ga 4p": 0.14, "B 2p": 0.13}}, "structure": {"cell": {"a": 6.044, "c": 5.054}, "sites": [["Nb", "8m", 0.1835, 0.3606, 0], ["Ga", "2a", 0, 0, 0.25], ["B", "2c", 0.5, 0.5, 0.25]], "relaxed_in": "r²SCAN", "starting_structure": "a calculated one from the Alexandria database"}, "ground_state": {"method": "r²SCAN", "program": "our DFT code", "energy_above_hull_meV_per_atom": 22, "magnetic_order": "none"}, "notes_on_the_results": {"notes": ["Within 1.5 eV of the Fermi level the density of states, per eV and atom and averaged over about 0.1 eV, is highest (1.48) at −1.30 eV. It stays above half of that from −2.33 to −0.93 eV, which reaches beyond those 1.5 eV. Within 1.5 eV of the Fermi level it is lowest (0.29) at +0.70 eV."]}, "run_times": {"this_property": ["Our DFT code, r²SCAN single point with density of states (12 atoms, 252 k-points, 1,573-point k-mesh for the density of states): 21 s on 16 vCPUs (AMD EPYC)."]}}